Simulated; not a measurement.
{"formula": "MgGa2Se2S2", "space_group": "R-3m", "property": "point defect", "of": {"defect": "Si on Ga's site"}, "method": {"name": "HSE06 supercell at one k-point, with the atoms held where r²SCAN+rVV10 left them after a search in PBEsol, and corrected for its size", "program": "VASP 6.6.1, with our DFT code for the band gap and the permittivities, and pydefect 0.10.1 for the correction"}, "notes": ["Charges from +1 to −1 were calculated, in a supercell of 49 atoms whose images lie 10.1 Å apart. There, at one mean-value k-point, away from Γ, VASP relaxed twelve defect structures with PBEsol, and then, with r²SCAN+rVV10, the best at each charge that the defect held. A relaxation stops, often at its first step in the second functional, once it is predicted to gain under 4 meV more in the first or 8 meV in the second, and that gain is counted. One that runs out of steps may have up to 50 meV left. The size correction (after Kumagai and Oba) uses a static permittivity of 6.6 to 10.4 by axis.", "Only the nearest neighbours are listed, so longer bonds may be left out.", "The remaining notes are on the crystal's structure and ground state.", "The gap in r²SCAN+rVV10 is typically 20 to 30% too narrow, by our tests."], "caution": "Some of these results are doubtful; see the notes after them.", "structure": {"cell": {"a": 3.806, "c": 37.604}, "sites": [["Mg", "3a", 0, 0, 0], ["Ga", "6c", 0, 0, 0.2401], ["Se", "6c", 0, 0, 0.1227], ["S", "6c", 0, 0, 0.2982]], "relaxed_in": "r²SCAN+rVV10", "starting_structure": "a calculated one, made by putting other elements into a structure from the Materials Project or the Crystallography Open Database and relaxing it with the learned potential PET-OMat"}, "values": {"host_band_gap_eV": 2.38, "stable_charges": [1, -1], "further_charges_may_be_stable": true, "transition_levels": [{"charges": "+1/-1", "above_valence_band_eV": 2.35, "below_conduction_band_eV": 0.03}]}, "ground_state": {"method": "r²SCAN+rVV10", "program": "our DFT code", "energy_above_hull_meV_per_atom": 0, "magnetic_order": "none"}, "notes_on_the_results": {"notes": ["VASP then ran HSE06 on four of the defect's structures and on the perfect cell, with the atoms held. Those are the states that were stable in r²SCAN or might become so, and the hybrid hasn't tested any other charge. The valence-band top is the perfect cell's highest level, moved by r²SCAN's step from its k-point to the true top, and the gap of 2.4 eV is HSE06's by our DFT code.", "As the Fermi level rises through the gap, the defect's charge goes from +1 to −1. (+1/−1) lies 2.35 eV above the valence-band top and 0.03 eV below the conduction-band bottom. It takes more than one electron at once, but there the charge 0 lies 0.00 eV higher by a hydrogen-like estimate, so near that a negative U isn't shown.", "Counting from the valence-band top, the study from r²SCAN+rVV10's energies, in the same gap, has (+1/0) at 2.08 eV. That study's energy at a charge of 0 isn't plain r²SCAN's, whose self-interaction tends to spread a carrier. The trapped electron's energy is taken from its orbital, as calculated in the same structure without that carrier. Not all of that study's levels are settled.", "At a charge of +1, it has 1 S at 2.04 Å and 3 Se at 2.35 Å, where Ga had 1 S at 2.18 Å and 3 Se at 2.46 Å. At a charge of −1, it has 1 S at 2.11 Å and 2 Se at 2.53 Å, where Ga had 1 S at 2.18 Å and 3 Se at 2.46 Å (of which 1 Se is now 4.01 Å away), and lies 1.5 Å off the site.", "No starting structure put a second electron into the first one's distortion, so a state with two may lie lower than any here, which would deepen its level or add one.", "A charge of 0 came out stable in r²SCAN, and here its energy is only an estimate, so the level that skips it may be false.", "The level (+1/−1) lies so near the conduction-band bottom that the charge −1 may not be stable."], "on_the_method": {"known_error": "Twenty donors' levels were 0.13 eV from measured ones on average, but the eight deeper than 0.1 eV were 0.3 off and the worst 1.2."}}, "run_times": {"this_property": ["Our DFT code, r²SCAN single point, 2 runs (7 atoms): 6 s (100 k-points) and 8 s (256 k-points) on 4 vCPUs (AMD EPYC).", "Our DFT code, r²SCAN single point with band energies, 2 runs (7 atoms, 100 k-points): 6 s (bands at 3 k-points) and 10 s (bands at 59 k-points) on 4 vCPUs (AMD EPYC).", "Our DFT code, HSE06 single point with band energies (7 atoms, 100 k-points, bands at 2 k-points): 6.7 min on 16 vCPUs (AMD EPYC).", "Our DFT code, r²SCAN single point with band energies (7 atoms, 128 k-points, bands at 4 k-points): 10 s on 4 vCPUs (Intel Xeon).", "Our DFT code, r²SCAN DFPT Γ-point phonons, permittivity and Born charges with their ground state (7 atoms, 98 k-points, further k-points of its own for the field's response): 14 s on 16 vCPUs (AMD EPYC).", "pydefect, finite-size charge corrections, 20 runs: 2 to 3 s each on 4 vCPUs (AMD EPYC), summing to 45 s.", "Its runs, timed or not, include those on the perfect crystal, and the semilocal search for the defect's structures."]}}